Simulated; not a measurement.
{"formula": "Ag2ZrTeO6", "space_group": "R-3", "property": "electric field gradients and quadrupole couplings", "method": {"name": "r²SCAN", "program": "dft", "known_error": "In our tests on 74 crystals, 83 quadrupole couplings of various elements lay typically 10% from the measured ones, and within 25% four times in five, though small ones can be far off."}, "notes": ["The gradients are for atoms at rest. Vzz is the tensor's principal value of largest size. A coupling is the size of eQVzz/h, for the isotope's tabulated quadrupole moment Q (Stone, IAEA, INDC(NDS)-0833, 2021).", "Spin–orbit coupling is left out, which can move the gradients at and beside Te. In our tests it moved some heavy elements' by next to nothing, and Bi's in Bi₂Se₃ by over half.", "The remaining notes are on the crystal's structure and ground state.", "r²SCAN puts Cu's and Ag's filled d levels too high, so such a compound's gap is typically 0.8 to 1.5 eV too narrow, and can close."], "values": {"sites": {"Ag": {"Vzz_1e21_V_per_m2": 5.46, "asymmetry": 0.0}, "Zr": {"Vzz_1e21_V_per_m2": -0.058, "asymmetry": 0.0, "isotope": "91Zr", "quadrupole_coupling_size_MHz": 0.245, "highest_NQR_line_MHz": 0.073}, "Te": {"Vzz_1e21_V_per_m2": -0.41, "asymmetry": 0.0}, "O": {"Vzz_1e21_V_per_m2": 10.8, "asymmetry": 0.18, "Vzz_axis": "towards a neighbouring Te", "isotope": "17O", "quadrupole_coupling_size_MHz": 6.67, "highest_NQR_line_MHz": 1.99}}}, "structure": {"cell": {"a": 5.553, "c": 13.817}, "sites": [["Ag", "6c", 0, 0, 0.2497], ["Zr", "3a", 0, 0, 0], ["Te", "3b", 0, 0, 0.5], ["O", "18f", 0.0159, 0.438, 0.2467]], "relaxed_in": "r²SCAN", "starting_structure": "a calculated one, made by putting other elements into a structure from the Materials Project or the Crystallography Open Database and relaxing it with the learned potential PET-OMat"}, "ground_state": {"method": "r²SCAN", "program": "dft", "energy_above_hull_meV_per_atom": 2, "magnetic_order": "none"}, "notes_on_the_results": {"notes": ["By Löwdin's projections, O's p orbital along the axis of Vzz holds 1.50 electrons, and the two across it 1.79 each on average. These counts move charge from anions to cations, so they compare only between sites with like neighbours, and to about 0.03 electron. In our tests such counts followed large changes of a gradient, but not always those of about 10%."]}, "run_times": {"this_property": ["r²SCAN single point with electric field gradients (10 atoms, 7×7×7 k-mesh): 11 s on 4 vCPUs (AMD EPYC).", "r²SCAN single point (10 atoms, 7×7×7 k-mesh): 14 s on 4 vCPUs (AMD EPYC).", "Together these used 1.7 vCPU-minutes."]}}